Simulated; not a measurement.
{"formula": "Sc5CuIn3", "space_group": "P6_3/mcm", "property": "plasma frequency and Fermi velocity", "method": {"name": "r²SCAN", "program": "The DFT code and BoltzTraP2 26.3.1", "known_error": "In our tests on 28 metals, its plasma frequencies missed the measured ones by 13% in the median and were mostly too high, most of all in the magnets Fe and FeSn, at 1.7 and 2.6 times the measured."}, "notes": ["BoltzTraP2 interpolated the bands from 297 irreducible k-points. The sums over the Fermi surface are at 300 K, without spin–orbit coupling. The plasma frequency is Drude's, unscreened. All electrons are taken to have one mean free path λ, which isn't calculated. Correlations that make electrons heavier are left out."], "structure": {"cell": {"a": 8.633, "c": 6.167}, "sites": [["Sc", "4d", "1/3", "2/3", 0], ["Sc", "6g", 0.2566, 0, 0.25], ["Cu", "2b", 0, 0, 0], ["In", "6g", 0.6079, 0, 0.25]], "relaxed_in": "r²SCAN", "starting_structure": "a calculated one from the Open Quantum Materials Database"}, "values": {"plasma_frequency_eV": 2.11, "rms_fermi_velocity_1e5_m_per_s": 2.25, "resistivity_times_mean_free_path_1e-16_ohm_m2": 27.4, "lowest_plasma_frequency_eV": 1.56, "highest_plasma_frequency_eV": 2.92, "resistivity_times_mean_free_path_along_best_axis_1e-16_ohm_m2": 15.5, "resistivity_times_mean_free_path_along_worst_axis_1e-16_ohm_m2": 44.5}, "ground_state": {"method": "r²SCAN", "program": "dft", "energy_above_hull_meV_per_atom": 37, "magnetic_order": "none"}, "notes_on_the_results": {"notes": ["The plasma frequency is 1.56 eV in the ab plane and 2.92 along c, with a root mean square of 2.11. On their own k-mesh, these sums have 0.75 states per eV and atom at the Fermi level.", "The resistivity times λ is 44.5 × 10⁻¹⁶ Ω m² in the ab plane and 15.5 along c, with a harmonic mean of 27.4."]}, "run_times": {"this_property": ["r²SCAN single point with band energies, 5 runs (18 atoms, 175 k-points): from 34 s (bands at 35 k-points) to 2.7 min (bands at 320 k-points) on 4 vCPUs, summing to 7.0 min.", "r²SCAN single point with band energies (18 atoms, 175 k-points, bands at 320 k-points): 4 s on one H100 GPU.", "r²SCAN single point with band energies (18 atoms, 175 k-points, bands at 320 k-points): 32 s on 16 vCPUs (AMD EPYC).", "BoltzTraP2, band interpolation and Boltzmann transport, 4 runs (18 atoms, 12 bands): from 3 s (35 irreducible k-points) to 4 s (297 irreducible k-points) on 4 vCPUs (Intel Xeon), summing to 13 s.", "Together these used 37 vCPU-minutes and 4 s of an H100."]}}